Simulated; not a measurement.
{"formula": "TiMnRhSn", "space_group": "F-43m", "property": "band gap", "method": {"name": "HSE06, without phonons or spin–orbit coupling", "program": "dft", "known_error": "In our tests HSE06 closed several narrow gaps, of up to 0.3 eV, and an optical one of 0.75 eV. A zero can also be false where the real crystal has a lower symmetry."}, "notes": ["The remaining notes are on the crystal's structure and ground state.", "r²SCAN can give a metal moments that are too large, or that the real one lacks, and can choose the wrong order."], "caution": "The crystal's structure or ground state is in some doubt; see the notes after the results.", "values": {"band_gap_eV": 0.0}, "structure": {"cell": {"a": 6.32}, "sites": [["Ti", "4a", 0, 0, 0], ["Mn", "4c", 0.25, 0.25, 0.25], ["Rh", "4d", 0.75, 0.75, 0.75], ["Sn", "4b", 0.5, 0.5, 0.5]], "relaxed_in": "r²SCAN", "starting_structure": "a calculated one from the Open Quantum Materials Database"}, "ground_state": {"method": "r²SCAN", "program": "dft", "energy_above_hull_meV_per_atom": 86, "band_gap_eV": 0.0, "band_gap_with_spin_orbit_eV": 0.0, "magnetic_order": "antiferromagnetic"}, "notes_on_the_results": {"notes": ["The remaining notes are on the crystal's structure and ground state.", "In its magnetic order, a distortion strains the crystal by up to 1.4%, which is averaged out in the structure that is given."]}, "run_times": {"this_property": ["HSE06 single point with band energies (8 atoms, 108 k-points, bands at 9 k-points, spin-polarised): 2.4 min on 16 vCPUs (Intel Xeon).", "HSE06 single point (8 atoms, 108 k-points, spin-polarised): 33 s on 16 vCPUs (AMD EPYC).", "Together these used 48 vCPU-minutes."]}}